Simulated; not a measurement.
{"formula": "GeSb2Te4", "space_group": "R3m", "property": "lattice thermal conductivity", "of": {"temperature_K": 600}, "method": {"name": "the phonons' Boltzmann equation with three-phonon, four-phonon and isotope scattering, and wave-like tunnelling between branches, on forces from r²SCAN+rVV10", "program": "The DFT code, phono3py 4.13 and FourPhonon 1.3, with our own scripts for the force constants", "known_error": "Our test against measurement left out runs that failed such a check."}, "notes": ["The crystal is taken as perfectly ordered, and any mixing of its elements on one kind of site, as in a solid solution, would usually lower the conductivity, and greatly if their masses differ widely.", "Wavevectors q are in the reciprocal axes of the conventional cell.", "The values leave out spin–orbit coupling.", "The remaining notes are on the crystal's structure and ground state.", "Without spin–orbit coupling, a narrow gap in r²SCAN+rVV10 of a compound of Sb, Te, Hg or Tl can be too wide as well as too narrow.", "With spin–orbit coupling a gap in r²SCAN+rVV10 is usually too narrow, so it needn't be nearer the real one than the gap without."], "caution": "Some of these results are doubtful; see the notes after them.", "values": {"conductivity_W_per_m_K": null}, "structure": {"cell": {"a": 4.223, "c": 42.779}, "sites": [["Ge", "3a", 0, 0, 0], ["Sb", "3a", 0, 0, 0.2422], ["Sb", "3a", 0, 0, 0.4816], ["Te", "3a", 0, 0, 0.1081], ["Te", "3a", 0, 0, 0.3663], ["Te", "3a", 0, 0, 0.6164], ["Te", "3a", 0, 0, 0.8624]], "relaxed_in": "r²SCAN+rVV10", "starting_structure": "a calculated one from the Materials Project"}, "ground_state": {"method": "r²SCAN+rVV10", "program": "dft", "energy_above_hull_meV_per_atom": 17, "magnetic_order": "none"}, "notes_on_the_results": {"notes": ["The conductivity isn't settled, since much of the heat would pass by tunnelling between modes, which this method overestimates in a crystal of weakly bound layers, chains or molecules.", "The solution itself came to 0.74 W/(m K), as a mean over directions. That and the figures below may be far off, and count as no values. The force constants were fitted to the forces in 178 randomly displaced supercells, with Born charges found by perturbation theory with r²SCAN.", "By direction, the solution came to 0.97 W/(m K) in the plane of a and b, and 0.27 along c. The lowest isn't settled, since much of it is tunnelling between modes, which this method overestimates across weakly bound layers or chains.", "The heat capacity is 1.31 MJ/(m³ K). In displacements as large as classical thermal motion's, the cubic forces are 29% of the harmonic ones. The strongest bonds set that figure, which says little of a loosely held atom. Over all the modes, most of which carry little heat, the phonons' widths are on average 6.2% of their frequencies. Four-phonon collisions make 14% of the scattering of those that carry the heat.", "Half of the heat is carried by phonons below 34 cm⁻¹, and nine tenths below 79, in a spectrum that reaches 184. Half is carried by free paths of over 7.3 nm, in modes that hold 2.0% of the heat capacity. Half is carried by phonons that are faster than 1.3 km/s, and half by those that live longer than 5.5 ps. These medians follow whichever modes still carry the heat, so more scattering can raise them.", "By frequency, in steps of 20 cm⁻¹ from zero, the shares of the heat are 22, 38, 20, 10, 2, 2 and 2%, with 3% above 140. By branch, counted from the lowest at each wavevector, the first 6 carry 24, 20, 24, 5, 6 and 3%, and the other 15 together 18%.", "These are the 8 modes with the largest shares of the heat on this mesh of 1,521 wavevectors, each with its number of equivalent wavevectors, its frequency, speed and lifetime, and their joint share: branch 3 at q = (1/13, 0, 0), ×6, 22 cm⁻¹, 2.9 km/s, 16 ps, 3.9%; branch 3 at q = (1/13, 0, 1/3), ×6, 23 cm⁻¹, 2.8 km/s, 16 ps, 3.3%; branch 3 at q = (0, 1/13, 1/3), ×6, 23 cm⁻¹, 2.7 km/s, 13 ps, 2.4%; branch 2 at q = (1/13, 0, 0), ×6, 13 cm⁻¹, 1.9 km/s, 17 ps, 1.9%; branch 1 at q = (1/13, 0, 0), ×6, 12 cm⁻¹, 1.6 km/s, 25 ps, 1.8%; branch 3 at q = (0, 0, 1/3), ×2, 7 cm⁻¹, 2.6 km/s, 92 ps, 1.7%; branch 2 at q = (0, 1/13, 1/3), ×6, 13 cm⁻¹, 1.7 km/s, 21 ps, 1.6%; branch 1 at q = (0, 1/13, 1/3), ×6, 12 cm⁻¹, 1.5 km/s, 25 ps, 1.5%. The modes nearest Γ also stand for the longer waves that the mesh misses, so their shares, and those of the lowest frequencies, depend on the mesh.", "It would be 15% higher without four-phonon scattering, the same with one isotope of each element, and 1% lower by relaxation times, which treat every collision as resisting the flow. Tunnelling between modes gives 23% of it, or 0.17 W/(m K), which is left out of the shares of the heat above. Tunnelling isn't calculated again for any figure in grains, with one isotope or without four-phonon scattering. Our own correction for the longest sound waves, which phono3py's mesh samples poorly, gives 6% of the conductivity. In grains of 100 nm, whose walls scatter every phonon, it is 0.66 W/(m K), or 89% as much.", "At 600 K its phonons are strongly damped. Heat then also shifts their frequencies, which is left out, and can change the value by a third or more.", "A separate calculation of its harmonic spectrum, by frozen waves, found no imaginary mode at its own wavevectors.", "The remaining notes are on the crystal's structure and ground state.", "The crystal's relaxation moved far from the starting structure.", "Another structure of this formula, one from Alexandria in space group R-3m, lies 9 meV per atom below the crystal."]}, "run_times": {"this_property": ["Drawing of randomly displaced supercells: 1 s on 4 vCPUs (Intel Xeon).", "r²SCAN+rVV10 single point, 182 runs: from 8 s (21 atoms, 24 k-points) to 58 s (35 atoms, 24 k-points) on 16 vCPUs, summing to 60 min.", "r²SCAN DFPT permittivity and Born charges with their ground state (7 atoms, 196 k-points, 3,136-point k-mesh for the density and further k-points of its own for the field's response): 3.6 min on 16 vCPUs (AMD EPYC).", "phono3py and FourPhonon, phonon Boltzmann transport with three-phonon scattering and randomly sampled four-phonon processes, after a fit of force constants to given forces (7 atoms, 1,521 three-phonon q-points): 3.6 min on 16 vCPUs (AMD EPYC).", "Together these used 18 vCPU-hours."]}}